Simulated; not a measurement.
{"formula": "LaPt2", "space_group": "Fd-3m", "property": "relaxed structure and ground state", "method": {"name": "r²SCAN", "program": "dft", "spin_orbit_shift_from": {"band gap": "r²SCAN+SOC", "formation energy": "r²SCAN+SOC"}, "in_general": "The crystal is relaxed with density functional theory in a plane-wave PAW code, using r²SCAN, a meta-GGA functional, with spin. DFT starts from a learned potential's guess (PET-MAD or PET-OMat) where that lies near the starting structure, and from the starting structure too where the guess goes far. A few collinear magnetic orders are tried wherever a moment survives, and the relaxation keeps the starting symmetry unless such an order lowers it. All this is at 0 K, for perfectly ordered crystals, without zero-point energy, spin–orbit coupling, a Hubbard U or long-range dispersion forces."}, "structure": {"origin_choice": 2, "cell": {"a": 7.823}, "sites": [["La", "8a", 0.125, 0.125, 0.125], ["Pt", "16d", 0.5, 0.5, 0.5]], "relaxed_in": "r²SCAN", "starting_structure": "a measured one from the Crystallography Open Database", "before_relaxation": {"space_group": "Fd-3m", "origin_choice": 2, "cell": {"a": 7.781}, "sites": [["La", "8a", 0.125, 0.125, 0.125], ["Pt", "16d", 0.5, 0.5, 0.5]]}}, "values": {"volume_Å3_per_atom": 19.95, "density_g_per_cm3": 14.68, "formation_energy_eV_per_atom": -1.157, "cohesive_energy_eV_per_atom": 6.25, "band_gap_eV": 0.0, "formation_energy_with_spin_orbit_eV_per_atom": -1.135, "band_gap_with_spin_orbit_eV": 0.0, "magnetic_order": "none"}, "measured": ["Measured at an unlisted temperature: a = 7.781 Å (Erdmann and Keller, Journal of Solid State Chemistry 7, 40, 1973; COD 1523578). The relaxed volume is 1.6% larger."], "notes_on_the_results": {"notes": ["Relaxed LaPt₂: space group Fd-3m, 6 atoms in the primitive cell, 19.95 Å³ per atom, 14.68 g/cm³", "Neighbours: La has 12 Pt at 3.24 Å and 4 La at 3.39 Å. Pt has 6 Pt at 2.77 Å and 6 La at 3.24 Å [icosahedron].", "Formation energy: −1.157 eV per atom, from double hcp La (space group P6_3/mmc) and fcc Pt (space group Fm-3m).", "Cohesive energy: 6.25 eV per atom, from free atoms. The elements' own are La 3.93, Pt 5.68. The calculated values leave out spin–orbit coupling, which lowers the cohesive energy of this crystal by 0.40 eV per atom, to 5.85. That estimate combines the change in its formation energy with those in the elements' own cohesive energies.", "Magnetism: no moments. No lower state came from starting with parallel spins.", "Band gap (r²SCAN): none, so it is a metal. The density of states at the Fermi level, averaged over about 0.1 eV, is 0.30 per eV per atom.", "In r²SCAN it is a metal with spin–orbit coupling and without it. The coupling raises the density of states at the Fermi level by 0.04 per eV per atom, to 0.34.", "In r²SCAN the coupling raises the formation energy by 0.022 eV per atom, to −1.135."]}, "run_times": {"this_calculation": ["r²SCAN single point, 5 runs (6 atoms): from 3 s (7×7×7 k-mesh, light settings) to 5 s (9×9×9 k-mesh) on 4 vCPUs (AMD EPYC), summing to 21 s.", "r²SCAN relaxation (6 atoms, 7×7×7 k-mesh, 4 steps): 9 s on 4 vCPUs (AMD EPYC).", "r²SCAN single point with band energies, 4 runs (6 atoms, 7×7×7 k-mesh): from 4 s (bands at 38 k-points) to 10 s (bands at 233 k-points) on 4 vCPUs (AMD EPYC), summing to 24 s.", "r²SCAN single point with density of states (6 atoms, 6×6×6 k-mesh, 12×12×12 k-mesh for the density of states): 5 s on 4 vCPUs (AMD EPYC).", "r²SCAN+SOC single point with density of states (6 atoms, 6×6×6 k-mesh, 12×12×12 k-mesh for the density of states): 15 s on 16 vCPUs (AMD EPYC).", "Together these used 7.9 vCPU-minutes."]}}